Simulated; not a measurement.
{"formula": "BaSrZnGa", "space_group": "R3m", "property": "plasma frequency and Fermi velocity", "method": {"name": "r²SCAN+rVV10", "program": "The DFT code and BoltzTraP2 26.3.1", "known_error": "In our tests on 28 metals, its plasma frequencies missed the measured ones by 13% in the median and were mostly too high, most of all in the magnets Fe and FeSn, at 1.7 and 2.6 times the measured."}, "notes": ["BoltzTraP2 interpolated the bands from 438 irreducible k-points. The sums over the Fermi surface are at 300 K, without spin–orbit coupling. The plasma frequency is Drude's, unscreened. All electrons are taken to have one mean free path λ, which isn't calculated. Correlations that make electrons heavier are left out.", "These are the figures of the magnetic order that is given, and can change much with that order.", "The remaining notes are on the crystal's structure and ground state.", "r²SCAN+rVV10 can give a metal moments that are too large, or that the real one lacks, and can choose the wrong order."], "caution": "The crystal's structure or ground state is in some doubt; see the notes after the results.", "structure": {"cell": {"a": 4.483, "c": 24.904}, "sites": [["Ba", "3a", 0, 0, 0], ["Sr", "3a", 0, 0, 0.1739], ["Zn", "3a", 0, 0, 0.4257], ["Ga", "3a", 0, 0, 0.7581]], "relaxed_in": "r²SCAN+rVV10", "starting_structure": "a calculated one from the Alexandria database"}, "values": {"plasma_frequency_eV": 2.2, "rms_fermi_velocity_1e5_m_per_s": 3.55, "resistivity_times_mean_free_path_1e-16_ohm_m2": 40.9, "lowest_plasma_frequency_eV": 1.55, "highest_plasma_frequency_eV": 2.45, "resistivity_times_mean_free_path_along_best_axis_1e-16_ohm_m2": 33.9, "resistivity_times_mean_free_path_along_worst_axis_1e-16_ohm_m2": 69.7, "spin_polarisation_of_current_percent": -23}, "ground_state": {"method": "r²SCAN+rVV10", "program": "dft", "energy_above_hull_meV_per_atom": 15, "magnetic_order": "ferromagnetic", "kind_of_order_is_decided_in_this_method": false}, "notes_on_the_results": {"notes": ["The plasma frequency is 2.45 eV in the ab plane and 1.55 along c, with a root mean square of 2.20.", "The resistivity times λ is 33.9 × 10⁻¹⁶ Ω m² in the ab plane and 69.7 along c, with a harmonic mean of 40.9.", "The mean plasma frequency is 1.37 eV for the majority spin and 1.72 eV for the minority spin, which add in squares. In these sums the two spins have 0.17 and 0.36 states per eV and atom, with root-mean-square velocities of 3.88 and 3.38 × 10⁵ m/s. With one relaxation time, the current's spin polarisation is 23%, in favour of the minority spin.", "The remaining notes are on the crystal's structure and ground state.", "The magnetic order is undecided, since no order with opposed spins was tried."]}, "run_times": {"this_property": ["r²SCAN+rVV10 single point with band energies, 5 runs (4 atoms, 1,728 k-points, spin-polarised): from 32 s (bands at 66 k-points) to 63 s (bands at 438 k-points) on 16 vCPUs (AMD EPYC), summing to 3.7 min.", "BoltzTraP2, band interpolation and Boltzmann transport, 3 runs (4 atoms, 9 bands): from 6 s (66 irreducible k-points) to 7 s (438 irreducible k-points) on 4 vCPUs (Intel Xeon), summing to 20 s.", "Together these used 61 vCPU-minutes."]}}